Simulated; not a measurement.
{"formula": "BaTm2ZnO5", "space_group": "Pnma", "property": "relaxed structure and ground state", "method": {"name": "PBE", "program": "our DFT code", "in_general": "The crystal is relaxed with density functional theory in our DFT code, a plane-wave PAW code, using PBE, a GGA functional, with spin. DFT starts from a learned potential's guess (PET-MAD or PET-OMat) where that lies near the starting structure, and from the starting structure too where the guess goes far. A few collinear magnetic orders are tried wherever a moment survives, and the relaxation keeps the starting symmetry unless such an order lowers it. All this is at 0 K, for perfectly ordered crystals, without zero-point energy, spin–orbit coupling, a Hubbard U or long-range dispersion forces.", "caveats": ["Holding 4f in the core can leave false steps in formation energy against La and Lu, which keep it in the valence. We haven't measured them in PBE. A frozen 4f shell overstates the lanthanides' contraction. In our r²SCAN tests against measured cells, insulators' volumes were typically 2% too large with Pr or Nd and 1 to 2% too small with Dy to Tm, against 0.5% too large with Y, La or Lu.", "Our PAW files hold the 4f electrons of Tm in the core, as those of a trivalent ion, so its 4f moments and levels are left out unless a method treats that shell by name."]}, "notes": ["Tm is calculated as trivalent, with its 4f electrons held in the core, so their moment and levels are left out. Its PAW file is pslibrary's, regenerated by Quantum ESPRESSO 7.5's atomic code with an added f projector that was set by agreement with VASP.", "Holding 4f in the core can leave false steps in formation energy against La and Lu, which keep it in the valence. We haven't measured them in PBE. A frozen 4f shell overstates the lanthanides' contraction. In our r²SCAN tests against measured cells, insulators' volumes were typically 2% too large with Pr or Nd and 1 to 2% too small with Dy to Tm, against 0.5% too large with Y, La or Lu."], "values": {"volume_Å3_per_atom": 13.67, "density_g_per_cm3": 8.38, "formation_energy_eV_per_atom": -2.902, "band_gap_eV": 3.1, "least_direct_gap_eV": 3.1, "magnetic_order_without_4f_moments": "none"}, "structure": {"cell": {"a": 12.271, "b": 5.687, "c": 7.052}, "sites": [["Ba", "4c", 0.1018, 0.25, 0.078], ["Tm", "4c", 0.2081, 0.25, 0.6191], ["Tm", "4c", 0.4257, 0.25, 0.9004], ["Zn", "4c", 0.3501, 0.25, 0.3086], ["O", "4c", 0.3991, 0.25, 0.578], ["O", "8d", 0.0662, 0.4998, 0.6615], ["O", "8d", 0.2244, 0.5009, 0.3603]], "relaxed_in": "PBE", "starting_structure": "a measured one from the Crystallography Open Database", "before_relaxation": {"space_group": "Pnma", "cell": {"a": 12.254, "b": 5.678, "c": 7.019}, "sites": [["Ba", "4c", 0.1001, 0.25, 0.0765], ["Tm", "4c", 0.2065, 0.25, 0.6208], ["Tm", "4c", 0.4278, 0.25, 0.8963], ["Zn", "4c", 0.3445, 0.25, 0.3092], ["O", "4c", 0.4029, 0.25, 0.61], ["O", "8d", 0.0769, 0.526, 0.672], ["O", "8d", 0.231, 0.501, 0.367]]}}, "measured": ["Measured at an unlisted temperature: a = 12.254 Å, b = 5.678 Å and c = 7.019 Å (Kaduk et al., Journal of Research of the National Institute of Standards and Technology, 1999; COD 1521353). The relaxed volume is 0.8% larger. In the measured cell, the relaxed fractional coordinates put every atom within 0.23 Å of its measured place. One Tm atom's nearest neighbours in the measured crystal include O at 2.03 Å, and in the relaxed one those two lie 2.30 Å apart."], "notes_on_the_results": {"notes": ["Relaxed BaTm₂ZnO₅: space group Pnma, 36 atoms in the primitive cell, 13.67 Å³ per atom, 8.38 g/cm³", "Neighbours: Ba has 11 O at 2.72 to 3.29 Å and 1 Zn at 3.19 Å. Tm1 and Tm2 have 7 O at 2.27 to 2.36 Å and 1 Zn at 2.80 to 3.02 Å. Zn has 5 O (1 at 1.99, 2 at 2.04 and 2 at 2.13 Å) and 2 Tm at 2.80 and 3.02 Å [ZnO₅ square pyramid]. O1 has 1 Zn at 1.99 Å, 2 Tm at 2.30 and 2.36 Å and 3 Ba (1 at 2.72 and 2 at 2.84 Å). O2 and O3 have 1 Zn at 2.04 to 2.13 Å, 3 Tm at 2.27 to 2.36 Å and 2 Ba at 2.87 to 3.29 Å. The shortest Tm–Tm distance is 3.33 Å, Ba–Tm 3.49 Å and Ba–Ba 3.94 Å.", "DFT ends in this structure both from the starting structure and from a learned potential's guess.", "Formation energy: −2.902 eV per atom, from bcc Ba (space group Im-3m), hcp Tm (space group P6_3/mmc), hcp Zn (space group P6_3/mmc) and O₂ molecules.", "Magnetism: no moments survive from a start with parallel spins. Tm's 4f moment is left out, since its 4f electrons are held in the core.", "Band gap (PBE): 3.10 eV, direct, at Γ."]}, "run_times": {"this_calculation": ["The learned potential PET-OMat, first guess at the structure, which DFT may not use (36 atoms): 8 s on 4 vCPUs (Intel Xeon).", "Our DFT code, PBE single point, 3 runs (36 atoms): from 40 s (80 k-points) to 55 s (24 k-points, spin-polarised) on 4 vCPUs (AMD EPYC), summing to 2.4 min.", "Our DFT code, PBE relaxation, 2 runs (36 atoms): 61 s (18 k-points, 7 steps) and 66 s (24 k-points, 9 steps) on 16 vCPUs (Intel Xeon).", "Our DFT code, PBE single point with band energies (36 atoms, 24 k-points, bands at 58 k-points): 32 s on 16 vCPUs (AMD EPYC).", "Our DFT code, PBE single point with band energies, 3 runs (36 atoms, 24 k-points): from 27 s (bands at 6 k-points) to 47 s (bands at 15 k-points) on 4 vCPUs (Intel Xeon), summing to 1.9 min.", "Together these used 60 vCPU-minutes."]}}